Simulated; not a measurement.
{"formula": "Zr5CuSn3", "space_group": "P6_3/mcm", "property": "relaxed structure and formation energy", "method": {"name": "r²SCAN", "program": "dft", "known_error": "On alloys and other crystals with few anions or none in our tests, it missed measured formation enthalpies by 0.05 eV per atom and volumes by 1.5% on average. Its competing phases and elements may have used one too. Put on one zero, their energies agreed within 0.13 meV per atom in nine of ten, but about one magnetic run in fifty ended in another state."}, "notes": ["A learned potential took the relaxation's first steps, and DFT finished it. No distortion of lower symmetry was looked for, except any that an order of spins or orbitals brings, so the crystal may be unstable against one.", "The values with spin–orbit coupling rest on a further run, with no atom moved. All the others leave it out.", "The hull is built from a list of measured and predicted phases of these elements, in the same method. Most of those were relaxed by a learned potential and then loosely by DFT, which in a few left the potential's cell as it was.", "In our tests the cohesive energies of 22 transition metals missed by 0.4 eV per atom on average, and a compound carries its elements' errors in proportion.", "The states at the Fermi level are averaged over about 0.1 eV.", "A label such as Zr1 counts that element's sites, in the structure's order.", "The formation energy is relative to ω-Zr (lower in r²SCAN than its usual form), fcc Cu and grey Sn.", "Our list of phases has no other structure of this formula, so none was compared.", "r²SCAN puts grey tin, the reference for Sn, about 0.1 eV per atom too far below white tin, the metal (against the real difference in Mehl et al., arXiv:2010.07168). So a metal's formation energy can be about 0.1 eV too high for each Sn atom, as our fit to measured intermetallics also finds, with a wide scatter. That changes its energy above the hull only where elemental Sn is a competing phase."], "values": {"formation_energy_eV_per_atom": -0.595, "energy_above_hull_meV_per_atom": 0, "cohesive_energy_eV_per_atom": 5.28, "band_gap_eV": 0.0, "states_at_fermi_level_per_eV_per_atom": 0.75, "unenhanced_sommerfeld_coefficient_mJ_per_K2_per_mol_of_atoms": 1.76, "density_g_per_cm3": 7.65, "volume_Å3_per_atom": 21.13, "magnetic_order": "none", "formation_energy_with_spin_orbit_eV_per_atom": -0.596, "band_gap_with_spin_orbit_eV": 0.0, "states_at_fermi_level_with_spin_orbit_per_eV_per_atom": 0.75, "dimensions_of_bonding": 3, "is_polar": false, "nearest_neighbours_Å": {"Zr–Cu": 2.7, "Zr–Zr": 2.93, "Zr–Sn": 2.95}, "neighbours": {"Zr1": "8 Zr (2 at 2.93 and 6 at 3.56 Å) and 6 Sn at 3.06 Å", "Zr2": "2 Cu at 2.70 Å, 5 Sn (2 at 2.95, 1 at 3.04 and 2 at 3.13 Å) and 8 Zr (4 at 3.56 and 4 at 3.71 Å)", "Cu": "6 Zr at 2.70 Å and 2 Cu at 2.93 Å", "Sn": "9 Zr at 2.95 to 3.13 Å and 2 Sn at 3.53 Å"}, "shortest_distances_of_other_pairs_Å": {"Cu–Sn": 3.65}, "lowest_mixture_of_other_formulas": [{"formula": "Zr5Sn3", "space_group": "P6_3/mcm", "share_of_atoms": 0.596, "formation_energy_eV_per_atom": -0.633, "structure_is_from": "the Materials Project"}, {"formula": "Zr10CuSn7", "space_group": "P-31m", "share_of_atoms": 0.283, "formation_energy_eV_per_atom": -0.638, "structure_is_by_analogy": true}, {"formula": "Zr14Cu51", "space_group": "P-6", "share_of_atoms": 0.122, "formation_energy_eV_per_atom": -0.176, "structure_is_from": "the Materials Project"}], "energy_above_that_mixture_meV_per_atom": -16}, "structure": {"cell": {"a": 8.651, "c": 5.869}, "sites": [["Zr", "4d", "1/3", "2/3", 0], ["Zr", "6g", 0.2616, 0, 0.25], ["Cu", "2b", 0, 0, 0], ["Sn", "6g", 0.6136, 0, 0.25]], "relaxed_in": "r²SCAN", "before_relaxation": {"source": "a calculated one from the Materials Project", "space_group": "P6_3/mcm", "cell": {"a": 8.646, "c": 5.879}, "sites": [["Zr", "4d", "1/3", "2/3", 0], ["Zr", "6g", 0.2617, 0, 0.25], ["Cu", "2b", 0, 0, 0], ["Sn", "6g", 0.6136, 0, 0.25]]}}, "notes_on_the_results": {"notes": ["The relaxed crystal is itself among the listed phases, one from the Materials Project, and the Materials Project or the COD lists a sample in its space group.", "No lower state came from starting with parallel or opposed spins. The first, coarse run had moments, which died in the relaxation."]}, "run_times": {"relaxation_and_ground_state": ["r²SCAN single point, 6 runs (18 atoms): from 12 s (96 k-points, light settings) to 46 s (96 k-points, spin-polarised, light settings) on 4 vCPUs (AMD EPYC), summing to 3.4 min.", "r²SCAN single point, 6 runs (18 atoms): from 12 s (324 k-points) to 46 s (96 k-points, spin-polarised, light settings) on 16 vCPUs (AMD EPYC), summing to 2.1 min.", "r²SCAN relaxation, 2 runs (18 atoms, 175 k-points, spin-polarised, 5 steps): 21 to 30 s each on 16 vCPUs (AMD EPYC).", "r²SCAN single point with band energies (18 atoms, 175 k-points, bands at 78 k-points): 16 s on 16 vCPUs (AMD EPYC).", "r²SCAN single point with density of states (18 atoms, 80 k-points, 640-point k-mesh for the density of states): 11 s on 16 vCPUs (AMD EPYC).", "r²SCAN+SOC single point with density of states (18 atoms, 80 k-points, 640-point k-mesh for the density of states): 51 s on 16 vCPUs (AMD EPYC).", "Together these used 82 vCPU-minutes."]}}